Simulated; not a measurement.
{"fragment": "CH3", "formula": "CH3", "face": "Ir(100)", "about": "Part of a network of reactions for the thermal atomic layer deposition of Ir on itself. The slab was cut from the crystal at rev-vdW-DF2's lattice (a = 3.859 Å), and is 7.7 Å thick, with its lowest 60% of atoms held. In rev-vdW-DF2 its surface energy is 22% above that of the lowest face that was tried, (111). In rev-vdW-DF2's tests of this slab with Cl, CO and an adatom, a finer k-mesh than the energies' moved an energy of adsorption by up to 0.009 eV (0.5%), a wider cell (where the site was the same) by 0.02 eV (0.9%), and more held layers by 0.06 eV (3.3%), where the percentages are of those energies' mean size. This face is as it was cut. A real clean Ir(100) takes on a denser, nearly hexagonal top layer, which many adsorbates undo, and which wasn't calculated.", "method": "Plane-wave PAW DFT. rev-vdW-DF2 made the structures and vibrations, from starts that learned potentials proposed, and r²SCAN+rVV10, optB88-vdW and RPBE are single points on those structures. optB88-vdW is close kin to rev-vdW-DF2, so their agreement shows little, and RPBE has no dispersion, so it binds large fragments too weakly. A star marks what is adsorbed. Each fragment is alone in its cell on a clean face, where a film that grows is crowded and rough. Energies are electronic, with no zero-point energy unless they say so. The slab is Ir80, with its lowest 48 atoms held, in a cell of 1.19 nm² by 22.5 Å, with a dipole correction. Its k-mesh is 2×2 shifted for structures and 3×3 shifted for energies, which are extrapolated from a Gaussian smearing of 0.2 eV. Each energy had a search for lower electronic states. rev-vdW-DF2's also tested for a magnet, and the other methods have spin only where it found one. Free molecules and solids were relaxed in rev-vdW-DF2 too, in cells and meshes of their own, and each method has one cutoff for them and the slab. Atoms count as bonded within 1.22 times the sum of their covalent radii plus 0.1 Å, and hollows of different stacking aren't told apart. Wavenumbers are with the slab held still, so by the reduced mass the stretch of a bond to one of its atoms is too low, by up to about half where that atom is much the lighter.", "search": "The learned potential PET-MAD relaxed 32 starts, which were made by docking it at random sites. It then tried 16 changes to the lowest. Another learned potential relaxed 96 more starts. DFT relaxed 2 of the proposed structures.", "known_errors": ["Against 9 binding energies of H, O and small molecules on Ru, Rh and Ir, derived from measurements, the mean absolute error was 0.33 eV (29% of the mean size) in rev-vdW-DF2, 0.49 (43%) in r²SCAN+rVV10, 0.33 (29%) in optB88-vdW and 0.29 (25%) in RPBE. In rev-vdW-DF2, all of them were too strong. RPBE's error is mostly that of NH₃ and two alkanes, which it binds too weakly or not at all. In rev-vdW-DF2, 7 differences between them of over 0.2 eV (0.61 on average) were 25% off, and 100% had the right sign. So rev-vdW-DF2 missed our pass mark (0.2 eV and 25%, with differences under 50% off and 85% right in sign). Trends between faces are barely tested. No measured case had a halogen, a precursor or a large ligand, or was on Mo or a compound.", "A random 75 early fragments were searched again, about three times as hard and from another seed. In rev-vdW-DF2 that found a state over 0.1 eV lower (3% of a mean formation energy) in 6 of them, by at most 0.8 eV. The larger ones among them had had about 50 to 65 starts on PET-MAD, where later ones have 112."], "adsorption_energy_eV": {"reaction": "CH3(g) → CH3*", "unpaired_electrons_in_the_gas": 1, "rev-vdW-DF2": -2.37, "r²SCAN+rVV10": -2.38, "optB88-vdW": -2.26, "RPBE": -1.74, "range": "0.64 eV, 29% of their mean size (0.12 eV without RPBE)", "signs": "agree"}, "formation_energy_eV": {"reaction": "CH4(g) → CH3* + 0.5 H2(g)", "rev-vdW-DF2": 0.09, "r²SCAN+rVV10": -0.03, "optB88-vdW": 0.15, "RPBE": 0.63, "range": "0.66 eV, 293% of their mean size (0.18 eV without RPBE)", "signs": "too near zero to tell"}, "desorption": {"about": "Whole, by detailed balance with an ideal gas, assuming that every collision sticks with no barrier, on 15 sites a nm². It may react sooner. The adsorbate's atoms vibrate harmonically on a rigid slab, with imaginary modes and those under 50 cm⁻¹ raised to that, which understates the entropy of what is loosely bound.", "°C": [200, 300, 400], "rev-vdW-DF2_zero_point_change_on_adsorbing_eV": 0.11, "free_energy_of_adsorption_at_10_Pa_eV": {"rev-vdW-DF2": [-1.13, -0.88, -0.64], "r²SCAN+rVV10": [-1.14, -0.89, -0.65], "optB88-vdW": [-1.02, -0.78, -0.53], "RPBE": [-0.5, -0.26, -0.01]}, "log10_rate_constant_per_s": {"rev-vdW-DF2": [-7.7, -3.5, -0.5], "r²SCAN+rVV10": [-7.8, -3.6, -0.6], "optB88-vdW": [-6.6, -2.5, 0.3], "RPBE": [-1.0, 2.0, 4.2], "range": [6.8, 5.6, 4.8], "range_without_RPBE": [1.2, 1.1, 0.9]}}, "in_rev-vdW-DF2": {"bonded": "C to 2 Ir; H to 1 Ir", "bonds_to_the_slab_Å": {"C1–Ir(s)": [2.1, 2.39], "H4–Ir(s)": [1.84]}, "own_bonds_Å": {"C1–H2": 1.1, "C1–H3": 1.1, "C1–H4": 1.2}, "bader_charge_e": -0.12, "bader_charges_e": {"C1": -0.25, "H2": 0.06, "H3": 0.06, "H4": -0.0}, "work_function_eV": {"clean": 5.81, "with_it": 5.46}, "d_band_centre_of_the_bonded_atoms_when_clean_eV": -2.02, "largest_move_of_a_slab_atom_Å": 0.09, "wavenumbers_cm-1": "153 214 299 466 705 755 1163 1303 1482 1980 2956 3043", "poses_and_their_eV_above_it_on_the_structures_mesh": [["C to 1 Ir", -0.01], ["C to 2 Ir; H to 1 Ir", 0.0]], "structure_Å": "C1 0.00 0.00 1.83; H2 -0.21 0.92 2.40; H3 -0.21 -0.91 2.40; H4 1.20 0.00 1.87; Ir(s) -1.15 0.00 0.06; Ir(s) 1.62 0.00 0.08"}, "run_times": ["a search for a fragment's poses with the learned potential PET-MAD (84 atoms): 113 s on 16 vCPUs (AMD EPYC).", "relaxations with a learned potential, and not DFT (84 atoms): 5 s on one shared H100.", "rev-vdW-DF2 relaxation of a slab, 3 runs (80 to 84 atoms): 58 to 252 s each on 16 vCPUs (AMD EPYC, Intel Xeon).", "rev-vdW-DF2 single point on a slab, with a search for lower electronic states, 4 runs (80 to 84 atoms): 42 to 1,001 s each on 16 vCPUs (AMD EPYC, Intel Xeon).", "r²SCAN+rVV10 single point on a slab, with a search for lower electronic states, 2 runs (80 to 84 atoms): 184 to 250 s each on 16 vCPUs (AMD EPYC).", "optB88-vdW single point on a slab, with a search for lower electronic states, 2 runs (80 to 84 atoms): 99 to 102 s each on 16 vCPUs (AMD EPYC, Intel Xeon).", "RPBE single point on a slab, with a search for lower electronic states, 2 runs (80 to 84 atoms): 84 to 106 s each on 16 vCPUs (Intel Xeon).", "rev-vdW-DF2 force constants of an adsorbate by finite differences in the DFT code (84 atoms): 1,356 s on 16 vCPUs (Intel Xeon)."]}